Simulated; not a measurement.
{"material": "amorphous SiO₂/largely crystalline HfO₂ with an oxide layer of 75% Zr and 25% Dy", "family": "dipole layers between amorphous silica and largely crystalline hafnia", "design": {"dopant": "Dy", "codopant": "Zr", "share": 75}, "added_cations_1e14_per_cm2": {"Dy": 1.81, "Zr": 5.44}, "method": "Learned potentials made this structure. NEP89 quenched the two films, and PET-MAD relaxed them, and then, with every mass set to 25 u, melted the middle of the stack at 5000 K, held it at 3200 K for 4.5 ps, cooled it to 1400 K in 9 ps and then to 100 K, and relaxed it. r²SCAN in our DFT code at 500 eV (PAW, Γ point, dipole correction) then relaxed it for up to 12 steps, towards 0.12 eV/Å. Atoms tagged 0 stayed where the potentials put them, and those tagged 2 moved as one body. The undoped stacks' and crystalline oxides' values were calculated beforehand in our DFT code, with the same PAW files. A threshold shift is the vacuum step of a blank, which is the same stack with a layer of HfO₂, less this stack's. The learned potential is poor for open 4f shells, so it melted Y in place of Dy, and only the DFT relaxation tells the two apart. There Dy is trivalent, with its 4f electrons held in the core, so their levels are left out of the gap.", "check_against_measurements": "This method missed its check: for six elements, differences between mean shifts were 0.32 V off, where 0.25 was allowed and predicting no change gives 0.44. That supports a large change's direction, and not its size. The other quantities are unchecked. Measured with Dy alone, in other stacks: about −0.25 V from a 1 nm cap, of which an unknown share reached the interface (Van Elshocht et al., Journal of Vacuum Science and Technology B 27, 209, 2009). No measured shift was compared for Zr.", "limits": "There is no silicon channel, gate metal or fixed charge, and the layer was put at the interface by hand. The potentials have no explicit long-range electrostatics. PET-MAD's energies favour large dipoles more than r²SCAN's do, so it probably exaggerates differences between layers. The slab's free faces can set its gap. The melt's height is fixed by an assumed volume for each oxide, which the added thickness mostly repeats.", "note": "This is one small glass. Its step scatters from glass to glass by 0.6 to 1.2 V, depending on the layer, so only the mean of many is a prediction. A state's shares are as our DFT code divides it among the atoms, and another division would give other shares.", "caution": "Some of these results are doubtful; see the notes after them.", "zero_of_the_shifts": "The blank only adds HfO₂ to HfO₂, which should shift nothing, yet its vacuum step lies 0.26 ± 0.05 V from that of the stack with no layer, for an unknown cause. So the zero of these shifts is unsure by about that much, and those from the blank were mostly more negative than the measured ones. This layer's mean shift is negative from the blank and positive from the stack with no layer, so the calculation doesn't show which way it moves a threshold.", "threshold_shift_of_all_cells_V": {"mean": -0.199, "standard_error": 0.063, "cells": 128, "mean_from_the_stack_with_no_layer": 0.065}, "r2SCAN": {"vacuum_step_hafnia_less_silica_eV": -1.334, "slab_gap_eV": 4.041, "highest_filled_state_shares": {"O": 0.94, "Si": 0.01, "Hf": 0.04, "Zr": 0.01, "Dy": 0.0}, "lowest_empty_state_shares": {"O": 0.31, "Si": 0.0, "Hf": 0.16, "Zr": 0.52, "Dy": 0.01}, "threshold_shift_V": -0.571, "largest_force_left_eV_per_angstrom": 0.469, "dopants": {"Dy": {"effective_coordination_number": 6.14, "oxygen_bond_angstrom": 2.308, "share_of_its_oxygens_on_Si": 0.42, "share_of_its_oxygens_on_Hf": 0.67}, "Zr": {"effective_coordination_number": 5.39, "oxygen_bond_angstrom": 2.089, "share_of_its_oxygens_on_Si": 0.22, "share_of_its_oxygens_on_Hf": 0.7}}, "Si_O_Si_bridges": 44, "oxygens_on_one_Si": 8, "O_O_bonds": 0}, "structure_from_the_learned_potentials": {"cell_angstrom": [10.5, 10.5, 29.0], "elements": "O O O O O Si O Si O O O O Si O Si O Si O Si O O O O Si O Si Si Si O Si O O O Si O Si Si O Si Si O O Si O O Si O Si O O O O O O O Si Si O O O O Si O O O O O O Si O O Si O Hf O O O O Hf Hf O O Hf O O Hf O O Hf O Hf O O O O O Hf O Hf O O O O O O O Hf O O O Hf Hf Hf O O Hf O Hf Hf O O O Hf Hf Hf O O O O O O Hf Hf Hf O O Hf O O O O O O Hf Zr O O O Dy O Zr O Zr O O Dy O Zr Zr O O O O Zr O O O", "tags": "00010111010101100110000000010110111000000010110111001100010111111011110112222121121122112121222212112222122121122112121222111122211211121111121211111111111111111111111", "positions_angstrom": [[1.98, 3.914, 7.887], [7.871, 2.614, 8.004], [5.545, 5.747, 6.508], [4.871, 7.688, 10.042], [4.013, 0.08, 5.928], [2.094, 0.946, 12.15], [3.241, 4.815, 10.336], [1.979, 5.575, 10.949], [9.98, 6.447, 5.127], [1.997, 1.227, 16.045], [4.756, 4.007, 8.276], [6.2, 1.179, 11.439], [0.583, 4.335, 8.616], [6.87, 9.514, 10.037], [3.635, 8.151, 10.999], [0.914, 9.46, 8.866], [7.845, 2.907, 6.389], [1.834, 2.454, 12.65], [2.108, 10.398, 9.45], [8.814, 4.104, 5.868], [8.344, 1.584, 5.554], [6.611, 7.559, 8.185], [1.002, 4.284, 5.473], [5.262, 9.753, 6.544], [1.362, 9.98, 6.352], [8.335, 0.04, 6.076], [10.143, 5.045, 5.967], [7.565, 9.346, 13.87], [5.351, 8.254, 5.921], [8.739, 4.242, 12.013], [1.522, 10.4, 13.238], [2.798, 0.661, 8.18], [10.465, 2.392, 18.046], [7.41, 0.203, 11.012], [3.709, 0.782, 12.277], [9.176, 7.733, 5.765], [5.084, 4.227, 6.707], [10.095, 8.07, 7.062], [2.203, 3.553, 6.298], [0.196, 9.522, 7.417], [6.27, 3.27, 6.139], [4.989, 9.603, 8.131], [4.776, 1.832, 11.711], [9.394, 0.018, 7.331], [8.491, 1.136, 10.171], [4.515, 3.975, 9.86], [2.123, 1.965, 5.993], [5.86, 4.321, 12.424], [6.644, 10.167, 14.942], [5.726, 4.546, 10.805], [6.756, 10.362, 6.416], [8.835, 9.25, 5.147], [2.357, 7.132, 10.991], [4.184, 8.389, 12.464], [10.26, 2.956, 8.789], [2.582, 0.539, 6.581], [6.294, 7.138, 6.638], [3.145, 9.493, 10.253], [7.734, 7.048, 5.957], [9.945, 3.48, 12.875], [8.597, 3.735, 10.48], [1.024, 3.72, 13.171], [7.352, 3.762, 12.744], [8.961, 8.838, 14.555], [1.531, 0.866, 10.632], [10.331, 5.324, 7.569], [4.253, 2.432, 10.296], [0.75, 5.17, 9.981], [8.782, 2.552, 9.372], [4.867, 3.068, 12.794], [3.7, 4.014, 5.89], [5.841, 8.623, 9.144], [7.795, 3.961, 15.414], [1.789, 7.452, 22.346], [5.287, 0.769, 23.873], [0.039, 1.082, 22.047], [5.286, 3.576, 23.811], [8.827, 7.758, 20.178], [8.79, 2.202, 22.341], [1.327, 6.446, 15.205], [7.92, 10.088, 12.437], [1.787, 0.769, 23.868], [3.443, 3.742, 19.732], [4.741, 1.728, 15.719], [5.29, 8.829, 23.819], [5.29, 7.453, 22.35], [3.551, 0.033, 17.979], [5.331, 3.062, 20.031], [3.54, 10.117, 23.445], [0.191, 7.596, 18.262], [0.041, 10.119, 23.443], [5.327, 7.738, 20.159], [3.538, 1.083, 22.053], [8.789, 6.016, 23.871], [5.284, 6.015, 23.873], [7.043, 8.861, 21.868], [9.602, 9.06, 16.443], [0.039, 6.335, 22.051], [6.406, 2.932, 16.383], [3.966, 5.454, 18.878], [1.787, 6.015, 23.866], [3.538, 6.336, 22.051], [1.785, 3.576, 23.806], [7.038, 6.337, 22.058], [1.76, 2.384, 20.129], [3.532, 3.605, 21.856], [0.036, 4.865, 23.436], [5.248, 10.414, 20.18], [0.038, 8.856, 21.865], [8.893, 5.0, 20.164], [10.467, 3.731, 19.692], [3.535, 4.866, 23.437], [5.288, 2.201, 22.344], [6.88, 5.709, 18.674], [2.904, 2.88, 17.917], [7.04, 10.119, 23.449], [1.837, 10.243, 19.952], [1.788, 2.201, 22.337], [6.751, 9.285, 19.842], [1.792, 8.827, 23.814], [8.787, 3.577, 23.81], [0.034, 3.607, 21.852], [8.674, 1.238, 18.19], [5.27, 6.853, 17.98], [0.125, 9.025, 19.736], [8.744, 2.424, 20.163], [7.037, 3.61, 21.858], [7.039, 1.086, 22.059], [8.79, 8.828, 23.823], [2.906, 6.659, 14.155], [1.003, 8.462, 15.67], [7.037, 4.866, 23.442], [7.2, 3.928, 19.771], [3.636, 9.248, 19.704], [8.562, 10.197, 19.458], [8.794, 0.77, 23.87], [8.866, 6.472, 18.622], [1.65, 4.914, 19.884], [10.158, 5.006, 18.004], [6.77, 7.944, 13.63], [7.772, 3.207, 17.936], [3.547, 8.859, 21.863], [0.239, 10.19, 18.014], [8.79, 7.455, 22.351], [3.251, 3.093, 16.001], [5.627, 5.587, 13.388], [1.382, 3.871, 14.787], [1.785, 7.748, 20.247], [7.892, 6.107, 14.243], [3.994, 9.282, 15.212], [5.379, 10.295, 16.524], [9.927, 5.8, 15.159], [2.191, 10.012, 15.049], [1.546, 5.065, 12.438], [6.641, 1.106, 17.474], [9.848, 3.851, 16.18], [5.975, 8.886, 17.954], [1.803, 1.057, 18.343], [4.745, 7.399, 14.14], [3.431, 7.849, 18.183], [8.331, 7.72, 17.132], [8.987, 0.456, 16.406], [2.083, 5.578, 16.744], [2.0, 6.431, 18.598], [4.886, 4.141, 16.501], [5.432, 6.913, 16.032], [8.815, 5.799, 12.335]]}, "structure_after_r2SCAN": {"cell_angstrom": [10.5, 10.5, 29.0], "elements": "O O O O O Si O Si O O O O Si O Si O Si O Si O O O O Si O Si Si Si O Si O O O Si O Si Si O Si Si O O Si O O Si O Si O O O O O O O Si Si O O O O Si O O O O O O Si O O Si O Hf O O O O Hf Hf O O Hf O O Hf O O Hf O Hf O O O O O Hf O Hf O O O O O O O Hf O O O Hf Hf Hf O O Hf O Hf Hf O O O Hf Hf Hf O O O O O O Hf Hf Hf O O Hf O O O O O O Hf Zr O O O Dy O Zr O Zr O O Dy O Zr Zr O O O O Zr O O O", "tags": "00010111010101100110000000010110111000000010110111001100010111111011110112222121121122112121222212112222122121122112121222111122211211121111121211111111111111111111111", "positions_angstrom": [[1.98, 3.914, 7.887], [7.871, 2.614, 8.004], [5.545, 5.747, 6.508], [4.972, 7.895, 10.254], [4.013, 0.08, 5.928], [2.002, 1.179, 11.944], [3.308, 4.828, 10.387], [2.041, 5.656, 10.878], [9.98, 6.447, 5.127], [2.642, 1.115, 15.477], [4.756, 4.007, 8.276], [6.128, 0.974, 11.53], [0.583, 4.335, 8.616], [6.988, 9.595, 9.893], [3.601, 8.307, 11.038], [0.914, 9.46, 8.866], [7.845, 2.907, 6.389], [1.973, 2.79, 12.097], [2.075, 10.436, 9.409], [8.814, 4.104, 5.868], [8.344, 1.584, 5.554], [6.611, 7.559, 8.185], [1.002, 4.284, 5.473], [5.262, 9.753, 6.544], [1.362, 9.98, 6.352], [8.335, 0.04, 6.076], [10.143, 5.045, 5.967], [7.857, 9.331, 13.524], [5.351, 8.254, 5.921], [8.8, 4.194, 12.009], [1.306, 10.701, 12.98], [2.798, 0.661, 8.18], [10.931, 2.397, 17.507], [7.46, 0.258, 10.923], [3.611, 0.901, 12.384], [9.176, 7.733, 5.765], [5.084, 4.227, 6.707], [10.095, 8.07, 7.062], [2.203, 3.553, 6.298], [0.196, 9.522, 7.417], [6.27, 3.27, 6.139], [4.989, 9.603, 8.131], [4.804, 1.823, 11.759], [9.394, 0.018, 7.331], [8.442, 1.286, 10.15], [4.554, 3.954, 9.866], [2.123, 1.965, 5.993], [6.06, 4.279, 12.355], [7.052, 10.187, 14.62], [5.806, 4.502, 10.748], [6.756, 10.362, 6.416], [8.835, 9.25, 5.147], [2.417, 7.209, 10.861], [3.813, 8.632, 12.6], [10.26, 2.956, 8.789], [2.582, 0.539, 6.581], [6.294, 7.138, 6.638], [3.131, 9.631, 10.28], [7.734, 7.048, 5.957], [10.06, 3.445, 12.826], [8.685, 3.876, 10.412], [1.128, 3.81, 12.972], [7.442, 3.46, 12.548], [9.188, 8.608, 14.145], [1.486, 1.014, 10.433], [10.331, 5.324, 7.569], [4.314, 2.406, 10.326], [0.813, 5.198, 9.951], [8.775, 2.655, 9.356], [4.941, 3.11, 12.799], [3.7, 4.014, 5.89], [5.893, 8.67, 9.147], [8.2, 4.148, 15.024], [2.243, 7.486, 21.824], [5.74, 0.803, 23.352], [0.492, 1.116, 21.525], [5.739, 3.61, 23.289], [9.252, 7.796, 19.665], [9.244, 2.236, 21.819], [1.763, 6.461, 14.53], [8.25, 10.16, 12.182], [2.24, 0.803, 23.347], [3.879, 3.75, 19.176], [5.283, 1.709, 15.23], [5.744, 8.863, 23.298], [5.744, 7.487, 21.828], [4.094, 0.138, 17.591], [5.782, 3.099, 19.491], [3.994, 10.152, 22.923], [0.574, 7.699, 17.71], [0.494, 10.154, 22.921], [5.813, 7.763, 19.662], [3.992, 1.117, 21.531], [9.243, 6.05, 23.349], [5.738, 6.049, 23.351], [7.497, 8.895, 21.346], [10.13, 8.915, 15.938], [0.492, 6.369, 21.529], [6.898, 2.933, 15.876], [4.385, 5.478, 18.337], [2.241, 6.05, 23.345], [3.992, 6.37, 21.529], [2.239, 3.61, 23.284], [7.492, 6.371, 21.536], [2.223, 2.408, 19.594], [3.986, 3.64, 21.334], [0.49, 4.899, 22.914], [5.736, 10.44, 19.722], [0.492, 8.89, 21.343], [9.344, 4.992, 19.672], [10.951, 3.735, 19.185], [3.988, 4.9, 22.915], [5.741, 2.235, 21.822], [7.333, 5.696, 18.222], [3.319, 2.923, 17.34], [7.494, 10.153, 22.927], [2.285, 10.296, 19.431], [2.241, 2.235, 21.816], [7.247, 9.343, 19.349], [2.246, 8.861, 23.293], [9.241, 3.611, 23.288], [0.487, 3.641, 21.331], [9.176, 1.202, 17.637], [5.733, 6.871, 17.618], [0.581, 9.095, 19.216], [9.214, 2.422, 19.646], [7.49, 3.644, 21.336], [7.493, 1.121, 21.538], [9.244, 8.862, 23.301], [3.534, 6.224, 13.755], [1.484, 8.486, 14.924], [7.491, 4.9, 22.92], [7.681, 3.891, 19.244], [4.093, 9.314, 19.228], [9.089, 10.229, 18.986], [9.247, 0.804, 23.348], [9.327, 6.473, 18.17], [2.13, 4.934, 19.381], [10.689, 5.068, 17.584], [6.921, 8.048, 13.153], [8.334, 3.231, 17.391], [4.001, 8.893, 21.342], [0.742, 10.212, 17.462], [9.244, 7.489, 21.829], [3.766, 3.033, 15.42], [6.068, 5.577, 13.251], [1.698, 3.764, 14.502], [2.186, 7.78, 19.726], [8.191, 6.383, 14.297], [4.444, 9.184, 14.987], [5.775, 10.332, 16.166], [10.381, 5.864, 14.8], [2.733, 10.0, 14.281], [1.482, 5.316, 12.404], [7.137, 1.147, 17.072], [10.249, 3.932, 15.786], [6.503, 8.89, 17.498], [2.272, 1.07, 17.771], [5.106, 7.372, 13.933], [3.904, 7.903, 17.741], [8.778, 7.532, 16.544], [9.397, 0.247, 15.931], [2.439, 5.849, 16.203], [2.429, 6.475, 18.084], [5.358, 4.086, 16.052], [6.017, 6.878, 15.654], [8.839, 5.725, 12.348]]}, "notes_on_the_results": {"known_limit": "Where our DFT code holds a lanthanide's 4f shell in the core, it uses pslibrary's PAW files with an added f projector. That projector was set by agreement with VASP, so a repeat in VASP isn't wholly independent. "}, "run_times": ["melt and quench of 2 cells with the learned potential PET-MAD, 64 runs (167 atoms): 2,020 to 5,222 s each on 4 vCPUs (AMD EPYC, Intel Xeon).", "r²SCAN relaxation in our DFT code, 128 runs (167 atoms): 122 to 805 s each on 16 vCPUs (AMD EPYC, Intel Xeon).", "HSE06 single point in our DFT code, 4 runs (167 atoms): 458 to 646 s each on 16 vCPUs (AMD EPYC)."]}